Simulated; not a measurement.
{"formula": "CrFe3P4", "space_group": "Pm", "property": "plasma frequency and Fermi velocity", "method": {"name": "r²SCAN", "program": "The DFT code and BoltzTraP2 26.3.1", "known_error": "In our tests on 28 metals, its plasma frequencies missed the measured ones by 13% in the median and were mostly too high, most of all in the magnets Fe and FeSn, at 1.7 and 2.6 times the measured."}, "notes": ["BoltzTraP2 interpolated the bands from 777 irreducible k-points. The sums over the Fermi surface are at 300 K, without spin–orbit coupling. The plasma frequency is Drude's, unscreened. All electrons are taken to have one mean free path λ, which isn't calculated. Correlations that make electrons heavier are left out.", "These are the figures of the magnetic order that is given, and can change much with that order.", "The remaining notes are on the crystal's structure and ground state.", "r²SCAN puts the magnetic metals Cr, Fe and Co too low in energy beside many of their compounds, so one that has been made can seem unstable, most of all where that element is among its competing phases.", "r²SCAN can give a metal moments that are too large, or that the real one lacks, and can choose the wrong order."], "values": {"plasma_frequency_eV": 1.74, "rms_fermi_velocity_1e5_m_per_s": 1.88, "resistivity_times_mean_free_path_1e-16_ohm_m2": 33.8, "lowest_plasma_frequency_eV": 1.61, "highest_plasma_frequency_eV": 1.9, "resistivity_times_mean_free_path_along_best_axis_1e-16_ohm_m2": 27.8, "resistivity_times_mean_free_path_along_worst_axis_1e-16_ohm_m2": 51.7}, "structure": {"cell": {"a": 5.187, "b": 3.095, "c": 5.824, "beta": 89.72}, "sites": [["Cr", "1a", 0, 0, 0], ["Fe", "1a", 0.499, 0, 0.9095], ["Fe", "1b", 0.4934, 0.5, 0.5025], ["Fe", "1b", 0.9948, 0.5, 0.3962], ["P", "1a", 0.1879, 0, 0.631], ["P", "1a", 0.6868, 0, 0.2771], ["P", "1b", 0.3122, 0.5, 0.138], ["P", "1b", 0.8054, 0.5, 0.7632]], "relaxed_in": "r²SCAN", "starting_structure": "a calculated one from the Open Quantum Materials Database"}, "ground_state": {"method": "r²SCAN", "program": "dft", "energy_above_hull_meV_per_atom": 41, "magnetic_order": "antiferromagnetic"}, "notes_on_the_results": {"notes": ["The plasma frequency is 1.90 eV at 23° from [101], 1.71 along b and 1.61 at 16° from [10−1], with a root mean square of 1.74. On their own k-mesh, these sums have 0.39 states per eV and atom at the Fermi level.", "The resistivity times λ is 27.8 × 10⁻¹⁶ Ω m² along b, 30.0 at 8° from a and 51.7 at 8° from the normal to the ab plane, with a harmonic mean of 33.8."]}, "run_times": {"this_property": ["r²SCAN single point with band energies, 6 runs (16 atoms, 512 k-points, spin-polarised): from 53 s (bands at 114 k-points) to 1.7 min (bands at 320 k-points) on 16 vCPUs (AMD EPYC), summing to 8.5 min.", "BoltzTraP2, band interpolation and Boltzmann transport, 3 runs (16 atoms, 10 bands): from 6 s (114 irreducible k-points) to 8 s (777 irreducible k-points) on 4 vCPUs (AMD EPYC), summing to 20 s.", "Together these used 2.3 vCPU-hours."]}}